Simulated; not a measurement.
{"formula": "SrSc2S4", "space_group": "Cmcm", "property": "spin–orbit splittings at the band edges", "method": {"name": "r²SCAN with spin–orbit coupling", "program": "dft", "known_error": "In our tests on 11 semiconductors with no atom heavier than tellurium, r²SCAN's split-off energies were typically 5% under the measured ones (in Carrier and Wei, arXiv:cond-mat/0403409), while its gaps are usually too narrow, and its spin splittings have had only one test against measurement (Sakano et al., arXiv:1205.3005)."}, "notes": ["The bands, and so the gap, were made self-consistent with spin–orbit coupling, with no atom moved.", "The crystal has an inversion, which with time reversal keeps every level twofold, so no band's spins are split.", "Coordinates of k are in the reciprocal axes of the conventional cell.", "The remaining notes are on the crystal's structure and ground state.", "The gap in r²SCAN is typically 20 to 30% too narrow, by our tests."], "structure": {"cell": {"a": 3.808, "b": 12.4, "c": 12.893}, "sites": [["Sr", "4c", 0, 0.1107, 0.25], ["Sc", "8f", 0, 0.3651, 0.0673], ["S", "4a", 0, 0, 0], ["S", "4c", 0, 0.4343, 0.25], ["S", "8f", 0, 0.2678, 0.61]], "relaxed_in": "r²SCAN", "starting_structure": "a calculated one from the Alexandria database"}, "values": {"r²SCAN_gap_without_the_coupling_eV": 1.23, "r²SCAN_gap_with_the_coupling_eV": 1.22, "valence_top_at": "Γ", "conduction_bottom_at": "zone-boundary point k = (0, 1, 0)", "valence_spin_splitting_meV": 0, "valence_spin_splitting_coefficient_α_eV_Å": 0, "conduction_spin_splitting_meV": 0, "conduction_spin_splitting_coefficient_α_eV_Å": 0}, "ground_state": {"method": "r²SCAN", "program": "dft", "energy_above_hull_meV_per_atom": 27, "magnetic_order": "none"}, "notes_on_the_results": {"notes": ["Without the coupling, the valence edge at Γ has three levels within 195 meV. With it, the second pair of levels there lies 51 meV lower than the first, and the third 223 meV lower. The closest fit to one threefold level has a split-off energy of 83 meV. That doesn't count as a value, since unrelated levels can fit an energy so far under their spread by chance.", "Without the coupling, the conduction edge isn't a threefold level that lies clear of the other bands, so it gets no split-off energy.", "The remaining notes are on the crystal's structure and ground state.", "The crystal lies 27 meV per atom above another structure of this formula, a measured one (COD 2106989) in space group Pnma."]}, "run_times": {"this_property": ["r²SCAN+SOC single point with band energies (14 atoms, 40 k-points, with a search for the band edges over many further k-points): 17 s on 16 vCPUs (AMD EPYC)."]}}